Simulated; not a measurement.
{"formula": "LiPd2Ge", "space_group": "Fm-3m", "property": "relaxed structure and ground state", "method": {"name": "PBEsol", "program": "dft", "in_general": "The crystal is relaxed with density functional theory in a plane-wave PAW code, using PBEsol, a GGA functional, with spin. DFT starts from a learned potential's guess (PET-MAD or PET-OMat) where that lies near the starting structure, and from the starting structure too where the guess goes far. A few collinear magnetic orders are tried wherever a moment survives, and the relaxation keeps the starting symmetry unless such an order lowers it. All this is at 0 K, for perfectly ordered crystals, without zero-point energy, spin–orbit coupling, a Hubbard U or long-range dispersion forces."}, "values": {"volume_Å3_per_atom": 13.41, "density_g_per_cm3": 9.05, "formation_energy_eV_per_atom": -0.629, "band_gap_eV": 0.0, "magnetic_order": "none"}, "structure": {"cell": {"a": 5.986}, "sites": [["Li", "4a", 0, 0, 0], ["Pd", "8c", 0.25, 0.25, 0.25], ["Ge", "4b", 0.5, 0.5, 0.5]], "relaxed_in": "PBEsol", "starting_structure": "a calculated one from the Materials Project", "before_relaxation": {"space_group": "Fm-3m", "cell": {"a": 6.024}, "sites": [["Li", "4a", 0, 0, 0], ["Pd", "8c", 0.25, 0.25, 0.25], ["Ge", "4b", 0.5, 0.5, 0.5]]}}, "notes_on_the_results": {"notes": ["Relaxed LiPd₂Ge: space group Fm-3m, 4 atoms in the primitive cell, 13.41 Å³ per atom, 9.05 g/cm³", "Neighbours: Li has 8 Pd at 2.59 Å and 6 Ge at 2.99 Å. Pd has 4 Li at 2.59 Å, 4 Ge at 2.59 Å and 6 Pd at 2.99 Å. Ge has 8 Pd at 2.59 Å and 6 Li at 2.99 Å.", "Formation energy: −0.629 eV per atom, from bcc Li (space group Im-3m), fcc Pd (space group Fm-3m) and Ge (space group Fd-3m).", "Magnetism: no moments. No lower state came from starting with parallel spins.", "Band gap (PBEsol): none, so it is a metal. The density of states at the Fermi level, averaged over about 0.1 eV, is 0.43 per eV per atom."]}, "run_times": {"this_calculation": ["PBEsol single point, 4 runs (4 atoms): from 3 s (6×6×6 k-mesh, spin-polarised) to 3 s (9×9×9 k-mesh, spin-polarised, light settings) on 4 vCPUs (AMD EPYC), summing to 12 s.", "PBEsol relaxation, 2 runs (4 atoms, 5 steps): 4 s (9×9×9 k-mesh) and 6 s (16×16×16 k-mesh) on 4 vCPUs (AMD EPYC).", "PBEsol single point with band energies (4 atoms, 9×9×9 k-mesh, bands at 145 k-points): 4 s on 4 vCPUs (AMD EPYC).", "Together these used 1.7 vCPU-minutes."]}}